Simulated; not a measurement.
{"formula": "K4Si23", "space_group": "Pm-3n", "property": "sound speeds, the Debye temperature, and rough estimates of the thermal conductivity", "method": {"name": "Christoffel's equation for sound, starting from the crystal as relaxed in revPBE", "program": "dft", "run_in": "revPBE", "by_quantity": ["Debye temperature, longitudinal speed of sound, transverse speed of sound: revPBE, from the elastic constants"], "in_general": "The elastic constants, from strained cells in the ground state's own method, give the speeds and the Debye temperature. Cahill's model gives the conductivity of a glass, and Slack's formula a rough one for the crystal, with no scattering calculated and the anharmonicity guessed from Poisson's ratio. In our test on 51 measured crystals, with r²SCAN's elastic constants, Slack's was typically off by a factor of 2.6, either way. The ground state's own program gives the stresses. Our own scripts fit the elastic constants to them, and apply the published formulas."}, "values": {"longitudinal_sound_speed_of_a_polycrystal_in_km/s": 7.56, "shear_sound_speed_of_a_polycrystal_in_km/s": 4.64, "Debye_mean_of_the_sound_speeds_in_km/s": 5.11, "highest_sound_speed_in_any_direction_in_km/s": 7.7, "lowest_sound_speed_in_any_direction_in_km/s": 4.38, "acoustic_impedance_of_a_polycrystal_in_MRayl": 17.9, "Debye_temperature_from_the_elastic_constants_in_K": 553, "least_lattice_thermal_conductivity_at_300_K_by_Cahill's_model_in_W/(m_K)": 1.03, "lattice_thermal_conductivity_at_300_K_by_Slack's_formula_in_W/(m_K)": null}, "structure": {"cell": {"a": 10.403}, "sites": [["K", "2a", 0, 0, 0], ["K", "6c", 0.25, 0, 0.5], ["Si", "6d", 0.25, 0.5, 0], ["Si", "16i", 0.1848, 0.1848, 0.1848], ["Si", "24k", 0, 0.1187, 0.3064]], "relaxed_in": "revPBE", "starting_structure": "a calculated one from the Materials Project"}, "notes_on_the_results": {"notes": ["Sound, from the elastic constants by the DFT code's revPBE: in a polycrystal 7.56 km/s lengthwise and 4.64 in shear, from a bulk modulus of 67.3 GPa, a shear modulus of 50.9 GPa and a density of 2.37 g/cm³. Its acoustic impedance is 17.9 MRayl.", "The three waves' speeds in km/s are 7.35, 4.81 and 4.81 along a. Over all directions they range from 4.38 to 7.70.", "Debye temperature: 553 K, from a mean speed of 5.11 km/s, which is over the single crystal's directions and weights the slowest waves most.", "Cahill's model gives 1.03 W/(m K) at 300 K for the conductivity that its lattice would have as a glass, which is roughly the least that it could have.", "In revPBE it is a metal, whose electrons carry and scatter heat, so Slack's estimate is left out."]}, "run_times": {"this_calculation": ["revPBE relaxation in a fixed cell for the elastic constants, 2 runs (54 atoms, 7×7×7 k-mesh, 5 steps): 5.0 to 5.8 min each on 16 vCPUs (Intel Xeon)."]}}